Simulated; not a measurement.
{"formula": "Ta2Pd9Ag", "space_group": "P4/mmm", "property": "relaxed structure and formation energy", "method": {"name": "r²SCAN", "program": "dft", "known_error": "On alloys and other crystals with few anions or none in our tests, it missed measured formation enthalpies by 0.05 eV per atom and volumes by 1.5% on average. Its competing phases and elements may have used any of our builds. Put on one zero, their energies agreed within 0.13 meV per atom in nine of ten, but about one magnetic run in fifty ended in another state."}, "notes": ["A learned potential took the relaxation's first steps, and DFT finished it. No distortion of lower symmetry was looked for, except any that an order of spins or orbitals brings, so the crystal may be unstable against one.", "The values with spin–orbit coupling rest on a further run, with no atom moved. All the others leave it out.", "The hull is built from a list of measured and predicted phases of these elements, in the same method. Most of those were relaxed by a learned potential and then loosely by DFT, which in a few left the potential's cell as it was.", "In our tests the cohesive energies of 22 transition metals missed by 0.4 eV per atom on average, and a compound carries its elements' errors in proportion.", "The states at the Fermi level are averaged over about 0.1 eV.", "A label such as Pd1 counts that element's sites, in the structure's order.", "The formation energy is relative to bcc Ta, fcc Pd (ferromagnetic in r²SCAN, unlike the real metal; the moments lower that metal by about 10 meV per Pd atom) and fcc Ag.", "Our list of phases has no other structure of this formula, so none was compared."], "structure": {"cell": {"a": 3.94, "c": 11.838}, "sites": [["Ta", "2g", 0, 0, 0.3255], ["Pd", "1c", 0.5, 0.5, 0], ["Pd", "2e", 0, 0.5, 0.5], ["Pd", "2h", 0.5, 0.5, 0.3386], ["Pd", "4i", 0, 0.5, 0.1754], ["Ag", "1a", 0, 0, 0]], "relaxed_in": "r²SCAN", "before_relaxation": {"source": "a calculated one from the Alexandria database", "space_group": "P4/mmm", "cell": {"a": 3.979, "c": 11.946}, "sites": [["Ta", "2g", 0, 0, 0.3259], ["Pd", "1c", 0.5, 0.5, 0], ["Pd", "2e", 0, 0.5, 0.5], ["Pd", "2h", 0.5, 0.5, 0.3387], ["Pd", "4i", 0, 0.5, 0.1758], ["Ag", "1a", 0, 0, 0]]}}, "values": {"formation_energy_eV_per_atom": -0.389, "energy_above_hull_meV_per_atom": 0, "cohesive_energy_eV_per_atom": 5.03, "band_gap_eV": 0.0, "states_at_fermi_level_per_eV_per_atom": 0.21, "unenhanced_sommerfeld_coefficient_mJ_per_K2_per_mol_of_atoms": 0.49, "density_g_per_cm3": 12.9, "volume_Å3_per_atom": 15.32, "magnetic_order": "none", "formation_energy_with_spin_orbit_eV_per_atom": -0.389, "band_gap_with_spin_orbit_eV": 0.0, "states_at_fermi_level_with_spin_orbit_per_eV_per_atom": 0.2, "dimensions_of_bonding": 3, "is_polar": false, "nearest_neighbours_Å": {"Ta–Pd": 2.65, "Pd–Pd": 2.74, "Pd–Ag": 2.79}, "neighbours": {"Ta": "12 Pd (4 at 2.65, 4 at 2.79 and 4 at 2.85 Å) [cuboctahedron]", "Pd1": "4 Ag at 2.79 Å and 8 Pd at 2.86 Å [cuboctahedron]", "Pd2": "8 Pd (4 at 2.74 and 4 at 2.79 Å) and 4 Ta at 2.85 Å [cuboctahedron]", "Pd3": "8 Pd (4 at 2.74 and 4 at 2.76 Å) and 4 Ta at 2.79 Å [cuboctahedron]", "Pd4": "2 Ta at 2.65 Å, 8 Pd (2 at 2.76, 4 at 2.79 and 2 at 2.86 Å) and 2 Ag at 2.86 Å [cuboctahedron]", "Ag": "12 Pd (4 at 2.79 and 8 at 2.86 Å) [cuboctahedron]"}, "shortest_distances_of_other_pairs_Å": {"Ta–Ag": 3.85, "Ta–Ta": 3.94, "Ag–Ag": 3.94}, "lowest_mixture_of_other_formulas": [{"formula": "TaPd5", "space_group": "Cmmm", "share_of_atoms": 0.5, "formation_energy_eV_per_atom": -0.4, "structure_is_from": "Alexandria"}, {"formula": "TaPd5Ag2", "space_group": "I4/mmm", "share_of_atoms": 0.333, "formation_energy_eV_per_atom": -0.309, "structure_is_by_analogy": true}, {"formula": "TaPd3", "space_group": "I4/mmm", "share_of_atoms": 0.167, "formation_energy_eV_per_atom": -0.481, "structure_is_from": "the Materials Project"}], "energy_above_that_mixture_meV_per_atom": -6}, "notes_on_the_results": {"notes": ["The relaxed crystal is itself among the listed phases, one from Alexandria.", "No lower state came from starting with parallel spins."]}, "run_times": {"relaxation_and_ground_state": ["The learned potential PET-MAD, first guess at the structure, which DFT may not use (12 atoms): 11 s on 4 vCPUs (Intel Xeon).", "r²SCAN single point, 5 runs (12 atoms): from 9 s (243 k-points, light settings) to 25 s (486 k-points) on 4 vCPUs, summing to 88 s.", "r²SCAN relaxation (12 atoms, 196 k-points, 4 steps): 9 s on 16 vCPUs (AMD EPYC).", "r²SCAN single point with band energies (12 atoms, 256 k-points, bands at 126 k-points): 16 s on 16 vCPUs (AMD EPYC).", "r²SCAN single point with density of states (12 atoms, 128 k-points, 1,024-point k-mesh for the density of states): 13 s on 16 vCPUs (AMD EPYC).", "r²SCAN+SOC single point with density of states (12 atoms, 128 k-points, 1,024-point k-mesh for the density of states): 30 s on 16 vCPUs (AMD EPYC).", "Together these used 25 vCPU-minutes."]}}